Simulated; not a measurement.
{"formula": "YBi", "space_group": "Fm-3m", "property": "Seebeck coefficient against doping and temperature", "of": {"carriers": "holes"}, "method": {"name": "Boltzmann equation at a constant relaxation time, on r²SCAN's bands with spin–orbit coupling and without rVV10", "program": "The DFT code and BoltzTraP2 26.3.1", "known_error": "In our tests on six undoped semimetals at 300 K, it had the wrong sign in four, and missed the measured coefficients by 9 to 177 μV/K. In later tests with the DFT code on ScAs and WSi₂, whose bands overlap by over 1 eV, it had the right signs, and missed their small coefficients by up to 7 μV/K. Our only test on a doped crystal whose bands overlap by over 0.1 eV in r²SCAN was Cu₃SbSe₄, which is really a semiconductor, and there it missed measured coefficients by up to 340 μV/K."}, "notes": ["Each mass is that of one parabolic band with as many holes and the same conductivity or Seebeck coefficient. Those are of the holes alone, and count the undoped crystal's own among them.", "While one sign of carrier conducts, the coefficient depends on how the relaxation time changes with energy, and not on its length. The second set of values has scattering in proportion to the density of states, which in doped crystals missed measurements by more, nearly always falling short, and sometimes had the wrong sign. Among undoped semimetals it had the measured sign in CoSi, NbP, NbAs, TaAs and ScAs, but on r²SCAN's bands not in Fe₂VAl.", "Doping only moves the Fermi level in the static crystal's bands, which is crude at 10²¹ per cm³. Phonon drag and polarons are left out, and whether the crystal can be so doped or so heated isn't calculated."], "caution": "Some of these results are doubtful; see the notes after them.", "values": {"net_doping_per_cm3": [1e+18, 1e+19, 1e+20, 1e+21], "seebeck_coefficient_microvolt_per_K": {"300 K": [-7, -7, -6, -1], "600 K": [-13, -13, -12, -1], "900 K": [-19, -18, -17, 0]}, "seebeck_coefficient_with_scattering_by_density_of_states_microvolt_per_K": {"300 K": [0, 0, 0, 1], "600 K": [1, 1, 1, 1], "900 K": [1, 1, 1, 0]}, "conductivity_over_relaxation_time_1e18_per_ohm_m_s": {"300 K": [130, 130, 120, 110], "600 K": [130, 130, 130, 110], "900 K": [130, 130, 130, 120]}, "undoped_seebeck_coefficient_microvolt_per_K": {"300 K": -7, "600 K": -13, "900 K": -19}, "undoped_seebeck_coefficient_with_scattering_by_density_of_states_microvolt_per_K": {"300 K": 0, "600 K": 1, "900 K": 1}, "undoped_conductivity_over_relaxation_time_1e18_per_ohm_m_s": {"300 K": 130, "600 K": 130, "900 K": 130}, "undoped_carriers_of_each_sign_per_cm3": {"300 K": 6.1e+20, "600 K": 6.2e+20, "900 K": 6.5e+20}, "fermi_level_below_the_valence_band_top_eV": {"300 K": [0.98, 0.98, 1.0, 1.22], "600 K": [0.98, 0.99, 1.01, 1.22], "900 K": [0.99, 0.99, 1.01, 1.22]}, "conductivity_mass_in_electron_masses": {"300 K": [0.28, 0.28, 0.29, 0.35], "600 K": [0.28, 0.28, 0.29, 0.36], "900 K": [0.29, 0.29, 0.3, 0.37]}, "seebeck_mass_in_electron_masses": {"300 K": [0.3, 0.3, 0.3, 0.39], "600 K": [0.3, 0.3, 0.31, 0.4], "900 K": [0.31, 0.31, 0.32, 0.42]}, "highest_power_factor_over_relaxation_time_1e10_W_per_m_K2_s": {"900 K": 6e-05}, "doping_at_that_power_factor_per_cm3": {"900 K": 1e+21}, "seebeck_coefficient_at_that_power_factor_microvolt_per_K": {"900 K": 0}, "overlap_of_these_bands_eV": 1.42}, "structure": {"cell": {"a": 6.293}, "sites": [["Y", "4a", 0, 0, 0], ["Bi", "4b", 0.5, 0.5, 0.5]], "relaxed_in": "r²SCAN+rVV10", "starting_structure": "a calculated one from the Materials Project"}, "ground_state": {"method": "r²SCAN+rVV10", "program": "dft", "energy_above_hull_meV_per_atom": 0, "magnetic_order": "none"}, "notes_on_the_results": {"notes": ["The undoped crystal's own electrons and holes change the coefficient by 10 μV/K or more up to 10²¹ per cm³ at 300 K, up to 10²¹ at 600 K and up to 10²¹ at 900 K, and the second set's often at heavier doping and lower temperature too. Those values, of which some even have their sign reversed, hang on the overlap, and on giving electrons and holes the same relaxation time. r²SCAN can close a real gap. HSE06 gives these bands no gap.", "The bands have an overlap of 1.42 eV, against an overlap of 0.92 eV without spin–orbit coupling. A narrow gap or an overlap can change much with the method, and these results with it.", "Within 0.3 eV of their top, the valence bands have maxima at Γ (one valley, shared by 2 bands).", "BoltzTraP2 interpolated the bands from 632 k-points that symmetry leaves distinct, and misses further points in and around the overlap by about 1 meV.", "If the real crystal has a gap, even HSE06 may leave it too narrow or closed, since the structure was relaxed without one, which can move the bonds that set it.", "The undoped values hang on the overlap, and the coefficient above all on the assumption that electrons and holes have the same relaxation time. At 600 and 900 K the two sets disagree even in its sign, so the bands alone don't settle it.", "The highest power factor is sought among the dopings of 10¹⁷ to 10²¹ per cm³ that give the coefficient the carriers' own sign, and leave the Fermi level within 0.5 eV of the overlap. At 900 K it is still rising at one of those limits. At 300 and 600 K there is no such doping. At 900 K its coefficient is under 100 μV/K in size, so the carriers' own conduction of heat would leave a poor thermoelectric.", "The remaining notes are on the crystal's structure and ground state.", "Spin–orbit coupling takes the ground state's density of states at the Fermi level from 0.11 to 0.15 per eV per atom."]}, "run_times": {"this_property": ["r²SCAN single point, 2 runs (2 atoms): 4 s (5×5×5 k-mesh) and 6 s (15×15×15 k-mesh) on 4 vCPUs (AMD EPYC).", "r²SCAN single point with band energies (2 atoms, 9×9×9 k-mesh, bands at 132 k-points): 5 s on 4 vCPUs (AMD EPYC).", "r²SCAN+SOC single point with band energies, 4 runs (2 atoms, 9×9×9 k-mesh): from 11 s (bands at 35 k-points) to 20 s (bands at 241 k-points) on 4 vCPUs (AMD EPYC), summing to 63 s.", "BoltzTraP2, band interpolation and Boltzmann transport (2 atoms, 8 bands, 632 irreducible k-points): 46 s on 4 vCPUs (AMD EPYC).", "BoltzTraP2, band interpolation and search for valleys (2 atoms, 8 bands, 632 irreducible k-points): 45 s on 4 vCPUs (AMD EPYC).", "Together these used 11 vCPU-minutes."]}}